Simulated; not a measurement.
{"formula": "La3RuTl", "space_group": "P6_3/m", "property": "Mössbauer parameters", "of": {"nucleus": "99Ru"}, "method": {"name": "r²SCAN", "program": "dft", "known_error": "In our tests its isomer shifts missed 11 measured ones by 0.06 mm/s on average, of a range of 1.9."}, "notes": ["The parameters are for atoms at rest. Velocities are for the γ ray of 89.4 keV. The coupling is eQVzz, for the excited level's tabulated quadrupole moment Q of +231 mb (Stone, IAEA, INDC(NDS)-0833, 2021).", "The isomer shift is against Ru metal, from the density at the nucleus by a straight line that is fitted to the measured shifts of 11 sites. Four of those are complex ions, which we calculated in salts of our own choice. We haven't compared this nucleus's calculated couplings with measured ones.", "Spin–orbit coupling is left out, which can move the gradients at and beside Tl. In our tests it moved some heavy elements' by next to nothing, and Bi's in Bi₂Se₃ by over half."], "values": {"sites": {"Ru": {"isomer_shift_mm_per_s": 0.27, "quadrupole_coupling_mm_per_s": -1.32, "Vzz_1e21_V_per_m2": -17.0, "asymmetry": 0, "Vzz_axis": "along c (towards a neighbouring Ru)"}}}, "structure": {"cell": {"a": 7.675, "c": 5.951}, "sites": [["La", "6h", 0.3552, 0.1375, 0.25], ["Ru", "2b", 0, 0, 0], ["Tl", "2c", "1/3", "2/3", 0.25]], "relaxed_in": "r²SCAN", "starting_structure": "a calculated one from the Open Quantum Materials Database"}, "ground_state": {"method": "r²SCAN", "program": "dft", "energy_above_hull_meV_per_atom": 0, "magnetic_order": "none"}, "notes_on_the_results": {"notes": ["By Löwdin's projections, Ru's d orbitals hold 7.48 electrons, and dxy + dx²−y² − (dxz + dyz)/2 − dz² is +0.10, with z along the axis of Vzz. These counts move charge from anions to cations, so they compare only between sites with like neighbours, and to about 0.03 electron. A positive imbalance makes Vzz more positive, but uneven p orbitals, which aren't counted, often outweigh it."]}, "run_times": {"this_property": ["r²SCAN single point with electric field gradients, 2 runs (10 atoms): 19 s (825 k-points) and 46 s (1,694 k-points) on 16 vCPUs (Intel Xeon).", "r²SCAN single point (10 atoms, 441 k-points): 45 s on 4 vCPUs (Intel Xeon).", "Together these used 20 vCPU-minutes."]}}